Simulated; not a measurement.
{"material": "Na(110) on MoSi₂(001) (molybdenum disilicide structure)", "family": "metal films on silicides and a germanide", "design": {"metal": "Na(110)", "substrate": "MoSi2(001)"}, "interface": "Na(110) on MoSi₂(001) (molybdenum disilicide structure)", "metal_structure": "bcc", "model": "A clean film on a clean face, at 0 K. It is strained to a common cell with at least six of its atoms to a layer, and never to a smaller one or a multiple of that, even where the two lattices match, so it usually meets the face at many different sites. The work of adhesion is the work to part them, or twice the metal's surface energy if that is less. The contact angle follows from it by the Young–Dupré equation.", "method": "r²SCAN+rVV10 with PAW at 450 eV, in the DFT code. The learned potential PET-MAD searched for the face's reconstruction and the film's placing, and DFT relaxed the lowest that it found, with the ceramic's lower half held and the film's outer layers rigid. There is no dipole correction. Each material's crystal and surface energy, and an insulator's band edges, were calculated once beforehand, and aren't among this design's timed runs.", "check_against_measurements": {"summary": "No measurement of wetting was found for these crystals, so the values are unchecked. On insulating oxides and halides, the same method's changes were 0.73 J/m² off, against 0.84 for predicting none.", "properties": {}}, "caution": "Some of these results are doubtful; see the notes after them.", "work_of_adhesion_J_per_m2": 0.53, "work_to_part_J_per_m2": 1.46, "work_to_part_before_sides_relax_J_per_m2": 1.58, "work_to_part_by_PET_MAD_J_per_m2": 0.98, "given_back_as_sides_relax_J_per_m2": {"film": 0.08, "ceramic": 0.04}, "contact_angle_degrees": 0, "metal_surface_energy_J_per_m2": 0.26, "ceramic_surface_energy_mean_of_both_faces_J_per_m2": 2.74, "first_layer_above_highest_ceramic_atom_angstrom": 2.13, "first_layer_to_nearest_ceramic_atom": {"Na–Si": {"least_angstrom": 2.91, "mean_angstrom": 2.94, "film_atoms": 8, "film_atoms_near_the_least": 8, "near_means_within_angstrom": 0.35}, "Na–Mo": {"least_angstrom": 3.46, "mean_angstrom": 3.49, "film_atoms": 8, "film_atoms_near_the_least": 8, "near_means_within_angstrom": 0.35}}, "in_the_top_angstrom_of_a_cell_of_the_bare_face": "1 Si", "area_angstrom2": 102.2, "film_principal_strains": [0.0637, -0.0414], "angle_as_laid_between_film_shortest_in_plane_bond_and_face_shortest_repeat_degrees": 12.5, "k_mesh": [4, 2, 1], "crystals": ["MoSi₂ is indexed in I4/mmm, with a = 3.197 Å, c = 7.811 Å, as DFT relaxed it. It started from the Crystallography Open Database's entry 1010282, which PET-MAD relaxed first."], "structure_relaxed_by_PET_MAD": {"cell_angstrom": [[3.197, 6.393, 0.0], [-12.787, 6.393, 0.0], [0.0, 0.0, 32.509]], "elements": ["Si", "Si", "Si", "Si", "Si", "Si", "Si", "Si", "Si", "Si", "Mo", "Mo", "Mo", "Mo", "Mo", "Mo", "Mo", "Mo", "Mo", "Mo", "Si", "Si", "Si", "Si", "Si", "Si", "Si", "Si", "Si", "Si", "Si", "Si", "Si", "Si", "Si", "Si", "Si", "Si", "Si", "Si", "Mo", "Mo", "Mo", "Mo", "Mo", "Mo", "Mo", "Mo", "Mo", "Mo", "Si", "Si", "Si", "Si", "Si", "Si", "Si", "Si", "Si", "Si", "Si", "Si", "Si", "Si", "Si", "Si", "Si", "Si", "Si", "Si", "Mo", "Mo", "Mo", "Mo", "Mo", "Mo", "Mo", "Mo", "Mo", "Mo", "Si", "Si", "Si", "Si", "Si", "Si", "Si", "Si", "Si", "Si", "Na", "Na", "Na", "Na", "Na", "Na", "Na", "Na", "Na", "Na", "Na", "Na", "Na", "Na", "Na", "Na", "Na", "Na", "Na", "Na", "Na", "Na", "Na", "Na", "Na", "Na", "Na", "Na", "Na", "Na", "Na", "Na"], "positions_angstrom": [[-7.992, 7.992, 5.5], [-7.992, 11.189, 5.5], [-4.795, 4.795, 5.5], [-4.795, 7.992, 5.5], [-7.992, 4.795, 5.5], [-1.598, 4.795, 5.5], [-1.598, 7.992, 5.5], [-11.188, 7.992, 5.5], [1.598, 4.795, 5.5], [-1.598, 1.599, 5.5], [-9.59, 6.394, 6.724], [-9.59, 9.59, 6.724], [-6.393, 3.197, 6.724], [-6.393, 6.394, 6.724], [-6.393, 9.59, 6.724], [-3.197, 3.197, 6.724], [-3.197, 6.394, 6.724], [0.0, 0.0, 6.724], [0.0, 3.197, 6.724], [0.0, 6.394, 6.724], [-7.992, 7.992, 8.0], [-7.992, 11.189, 8.0], [-4.795, 4.795, 8.0], [-4.795, 7.992, 8.0], [-7.992, 4.795, 8.0], [-1.598, 4.795, 8.0], [-1.598, 7.992, 8.0], [-11.188, 7.992, 8.0], [1.599, 4.795, 8.0], [-1.598, 1.599, 8.0], [-9.59, 6.394, 9.302], [-9.59, 9.59, 9.302], [-6.393, 3.197, 9.302], [-6.393, 6.394, 9.302], [-6.393, 9.59, 9.302], [-3.196, 3.197, 9.302], [-3.196, 6.394, 9.302], [0.0, 0.0, 9.302], [0.0, 3.197, 9.302], [0.0, 6.394, 9.302], [-7.992, 7.992, 10.603], [-7.992, 11.189, 10.603], [-4.795, 4.795, 10.603], [-4.795, 7.992, 10.603], [-7.992, 4.795, 10.603], [-1.598, 4.795, 10.603], [-1.598, 7.992, 10.603], [-11.188, 7.992, 10.603], [1.598, 4.795, 10.603], [-1.598, 1.598, 10.603], [-9.588, 6.394, 11.888], [-9.59, 9.591, 11.9], [-6.394, 3.2, 11.887], [-6.394, 6.394, 11.89], [-6.39, 9.595, 11.889], [-3.197, 3.195, 11.888], [-3.197, 6.394, 11.899], [-0.002, 0.002, 11.888], [-0.003, 3.194, 11.89], [0.0, 6.394, 11.89], [-7.987, 8.001, 13.214], [-7.996, 11.189, 13.212], [-4.787, 4.798, 13.216], [-4.793, 7.988, 13.214], [-7.986, 4.8, 13.214], [-1.601, 4.798, 13.214], [-1.606, 7.989, 13.215], [-11.182, 7.993, 13.215], [1.596, 4.787, 13.216], [-1.602, 1.595, 13.212], [-9.576, 6.396, 14.456], [-9.588, 9.59, 14.505], [-6.4, 3.199, 14.452], [-6.387, 6.389, 14.463], [-6.39, 9.607, 14.458], [-3.191, 3.192, 14.454], [-3.197, 6.393, 14.504], [-12.798, 6.391, 14.454], [-0.002, 3.182, 14.459], [-0.006, 6.397, 14.461], [-7.938, 7.986, 15.752], [-7.974, 11.242, 15.75], [-4.802, 4.746, 15.765], [-4.818, 8.027, 15.755], [-7.982, 4.807, 15.798], [-1.572, 4.763, 15.755], [-1.593, 8.038, 15.764], [-11.193, 7.937, 15.757], [1.552, 4.803, 15.756], [-1.603, 1.588, 15.79], [-6.806, 9.744, 17.94], [-6.217, 13.175, 17.936], [-9.18, 15.835, 17.937], [-12.653, 16.216, 17.928], [-16.102, 15.78, 17.916], [-9.72, 12.398, 17.913], [-10.098, 19.194, 17.954], [-15.329, 19.176, 18.017], [-6.166, 8.364, 21.198], [-4.591, 11.542, 20.977], [-8.005, 12.677, 21.176], [-11.518, 13.678, 21.058], [-15.256, 14.102, 21.068], [-6.472, 15.913, 20.913], [-10.065, 16.913, 21.194], [-13.786, 17.382, 21.167], [-7.076, 10.619, 24.033], [-5.478, 13.816, 24.033], [-9.074, 14.615, 24.033], [-12.67, 15.414, 24.033], [-16.266, 16.213, 24.033], [-10.672, 11.418, 24.033], [-11.072, 18.611, 24.033], [-14.668, 19.41, 24.033], [-6.077, 8.621, 27.009], [-4.478, 11.818, 27.009], [-8.075, 12.617, 27.009], [-11.671, 13.416, 27.009], [-15.268, 14.215, 27.009], [-6.476, 15.814, 27.009], [-10.073, 16.613, 27.009], [-13.669, 17.412, 27.009]]}, "structure_relaxed_by_DFT": {"cell_angstrom": [[3.197, 6.393, 0.0], [-12.787, 6.393, 0.0], [0.0, 0.0, 32.509]], "elements": ["Si", "Si", "Si", "Si", "Si", "Si", "Si", "Si", "Si", "Si", "Mo", "Mo", "Mo", "Mo", "Mo", "Mo", "Mo", "Mo", "Mo", "Mo", "Si", "Si", "Si", "Si", "Si", "Si", "Si", "Si", "Si", "Si", "Si", "Si", "Si", "Si", "Si", "Si", "Si", "Si", "Si", "Si", "Mo", "Mo", "Mo", "Mo", "Mo", "Mo", "Mo", "Mo", "Mo", "Mo", "Si", "Si", "Si", "Si", "Si", "Si", "Si", "Si", "Si", "Si", "Si", "Si", "Si", "Si", "Si", "Si", "Si", "Si", "Si", "Si", "Mo", "Mo", "Mo", "Mo", "Mo", "Mo", "Mo", "Mo", "Mo", "Mo", "Si", "Si", "Si", "Si", "Si", "Si", "Si", "Si", "Si", "Si", "Na", "Na", "Na", "Na", "Na", "Na", "Na", "Na", "Na", "Na", "Na", "Na", "Na", "Na", "Na", "Na", "Na", "Na", "Na", "Na", "Na", "Na", "Na", "Na", "Na", "Na", "Na", "Na", "Na", "Na", "Na", "Na"], "positions_angstrom": [[-7.992, 7.992, 5.5], [-7.992, 11.189, 5.5], [-4.795, 4.795, 5.5], [-4.795, 7.992, 5.5], [-7.992, 4.795, 5.5], [-1.598, 4.795, 5.5], [-1.598, 7.992, 5.5], [-11.188, 7.992, 5.5], [1.598, 4.795, 5.5], [-1.598, 1.599, 5.5], [-9.59, 6.394, 6.724], [-9.59, 9.59, 6.724], [-6.393, 3.197, 6.724], [-6.393, 6.394, 6.724], [-6.393, 9.59, 6.724], [-3.197, 3.197, 6.724], [-3.197, 6.394, 6.724], [0.0, 0.0, 6.724], [0.0, 3.197, 6.724], [0.0, 6.394, 6.724], [-7.992, 7.992, 8.0], [-7.992, 11.189, 8.0], [-4.795, 4.795, 8.0], [-4.795, 7.992, 8.0], [-7.992, 4.795, 8.0], [-1.598, 4.795, 8.0], [-1.598, 7.992, 8.0], [-11.188, 7.992, 8.0], [1.599, 4.795, 8.0], [-1.598, 1.599, 8.0], [-9.59, 6.394, 9.302], [-9.59, 9.59, 9.302], [-6.393, 3.197, 9.302], [-6.393, 6.394, 9.302], [-6.393, 9.59, 9.302], [-3.196, 3.197, 9.302], [-3.196, 6.394, 9.302], [0.0, 0.0, 9.302], [0.0, 3.197, 9.302], [0.0, 6.394, 9.302], [-7.992, 7.992, 10.603], [-7.992, 11.189, 10.603], [-4.795, 4.795, 10.603], [-4.795, 7.992, 10.603], [-7.992, 4.795, 10.603], [-1.598, 4.795, 10.603], [-1.598, 7.992, 10.603], [-11.188, 7.992, 10.603], [1.598, 4.795, 10.603], [-1.598, 1.598, 10.603], [-9.588, 6.393, 11.9], [-9.59, 9.59, 11.91], [-6.393, 3.199, 11.899], [-6.393, 6.394, 11.901], [-6.39, 9.593, 11.9], [-3.196, 3.195, 11.899], [-3.196, 6.394, 11.91], [-0.001, 0.001, 11.899], [-0.002, 3.194, 11.901], [0.001, 6.394, 11.901], [-7.985, 8.0, 13.22], [-7.996, 11.19, 13.219], [-4.786, 4.795, 13.222], [-4.794, 7.988, 13.221], [-7.986, 4.799, 13.221], [-1.597, 4.798, 13.219], [-1.606, 7.992, 13.221], [-11.181, 7.99, 13.22], [1.594, 4.787, 13.22], [-1.601, 1.595, 13.22], [-9.574, 6.396, 14.467], [-9.588, 9.59, 14.5], [-6.401, 3.2, 14.466], [-6.386, 6.386, 14.473], [-6.39, 9.607, 14.47], [-3.187, 3.193, 14.466], [-3.195, 6.393, 14.501], [-12.799, 6.39, 14.466], [0.001, 3.179, 14.469], [-0.005, 6.4, 14.47], [-7.935, 7.983, 15.758], [-7.975, 11.248, 15.758], [-4.798, 4.74, 15.773], [-4.825, 8.022, 15.763], [-7.982, 4.805, 15.811], [-1.562, 4.761, 15.757], [-1.588, 8.048, 15.769], [-11.194, 7.93, 15.76], [1.547, 4.806, 15.759], [-1.603, 1.587, 15.808], [-6.781, 9.73, 17.941], [-6.24, 13.149, 17.934], [-9.196, 15.844, 17.929], [-12.662, 16.212, 17.926], [-16.095, 15.767, 17.918], [-9.705, 12.42, 17.923], [-10.04, 19.198, 17.938], [-15.474, 19.155, 17.987], [-6.162, 8.368, 21.209], [-4.595, 11.548, 20.996], [-8.01, 12.68, 21.194], [-11.519, 13.676, 21.059], [-15.254, 14.108, 21.052], [-6.473, 15.913, 20.875], [-10.056, 16.904, 21.194], [-13.778, 17.385, 21.152], [-7.078, 10.621, 24.012], [-5.479, 13.818, 24.012], [-9.075, 14.617, 24.012], [-12.672, 15.416, 24.012], [-16.268, 16.215, 24.012], [-10.674, 11.42, 24.012], [-11.073, 18.613, 24.012], [-14.67, 19.412, 24.012], [-6.078, 8.623, 26.989], [-4.48, 11.82, 26.989], [-8.076, 12.619, 26.989], [-11.673, 13.418, 26.989], [-15.269, 14.217, 26.989], [-6.478, 15.816, 26.989], [-10.074, 16.615, 26.989], [-13.671, 17.414, 26.989]]}, "work_of_adhesion_is_capped": "The calculated work to part is larger than the metal's own work of cohesion, so the work of adhesion is the latter. The work to part is the interface's, and a margin of under about 0.1 J/m² doesn't settle which would break first.", "notes_on_the_results": {"warnings": ["The first layer's atoms have moved sideways against one another by 1.0 Å in rms, so that layer has turned or rearranged under the rest of the film, and the results are for that structure. In PET-MAD this placing takes 0.98 J/m² to part, against a median of 0.98 for all 16."]}, "run_times": ["search of a film's placings with PET-MAD (122 atoms): 72 s on 16 vCPUs (AMD EPYC).", "r²SCAN+rVV10 relaxation of a slab, 5 runs (32 to 122 atoms): 31 to 329 s each on 16 vCPUs (AMD EPYC, Intel Xeon)."]}